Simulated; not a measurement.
{"formula": "VO(SeO3)", "space_group": "P2_1/c", "property": "pair of antisites", "of": {"defect": "O and Se on each other's sites", "ends_as": "another defect, in which an exchanged atom lies far from the site that it was given", "charge": 0}, "method": {"name": "r²SCAN+U (U = 1 eV on V) supercell, relaxed in a fixed cell", "program": "dft", "known_error": "It wasn't checked against measurement; in our tests larger cells changed it by up to 0.52 eV, and may change it by more where the two atoms aren't neighbours or leave their sites."}, "notes": ["Two nearby atoms of unlike elements, from among O and Se, were exchanged in a ferromagnetic supercell of 96 atoms that repeats every 10.4 Å, and all atoms were relaxed in the fixed cell.", "Only the neutral defect was calculated, though in a crystal with a gap a charged one may cost less.", "An element's sites are numbered in the order in which the structure lists them.", "The remaining notes are on the crystal's structure and ground state.", "r²SCAN+U can choose the wrong magnetic order, or give one to a crystal that really has none.", "A U can give moments to a compound with one d electron that really has none, as it does the metal SrVO₃, and VO₂, whose ions really pair."], "caution": "Some of these results are doubtful; see the notes after them.", "structure": {"cell": {"a": 3.958, "b": 9.815, "c": 8.063, "beta": 98.71}, "sites": [["V", "4e", 0.0284, 0.0039, 0.3051], ["Se", "4e", 0.1896, 0.7095, 0.5309], ["O", "4e", 0.0169, 0.1293, 0.5035], ["O", "4e", 0.1113, 0.1154, 0.8944], ["O", "4e", 0.1253, 0.6646, 0.3258], ["O", "4e", 0.4355, 0.5063, 0.805]], "relaxed_in": "r²SCAN+U (U = 1 eV on V)", "starting_structure": "a calculated one from the Materials Project"}, "values": {"energy_to_exchange_two_nearby_atoms_eV": 4.9}, "ground_state": {"method": "r²SCAN+U", "program": "dft", "energy_above_hull_meV_per_atom": 8, "magnetic_order": "ferromagnetic", "kind_of_order_is_decided_in_this_method": false}, "notes_on_the_results": {"notes": ["The cheapest pair is O2–Se (1.69 Å), whose exchange takes 4.90 eV.", "The exchanged O ends 0.9 Å from the site that it was given, so the energy is that of what the swap turns into, and not of a plain pair of antisites. The distances that shorten by 0.4 Å or more, to under 3.6 Å, are 1 O–V from 3.38 to 2.81 Å, 1 O–O from 3.37 to 2.68 Å and 1 O–O from 3.90 to 3.15 Å. One O atom moves by 0.9 Å.", "It changes the crystal's net moment by −2.00 μB. The crystal's gap in r²SCAN+U is 1.71 eV, and the swap leaves 1.0 empty states in it, about 1.0 eV above the valence band. Further empty levels lie down to about 0.2 eV under the conduction band.", "With a U, electrons can settle in several states. Those beside the swap weren't fully searched, and no start moved an electron between atoms, so a lower state may have been missed.", "A learned potential (PET-OMat) finds the crystal itself ready to distort, which may be its own error, so DFT started from the undistorted crystal. Other minima weren't looked for, and one may be lower. Also relaxed: O4–Se (3.03 Å), 0.04 eV higher; O3–Se (1.69 Å), 0.39 eV higher; O1–Se (1.78 Å), 1.07 eV higher; O4–Se (3.44 Å), 2.55 eV higher. The relaxation kept any symmetry that the pair has, which may be all that stops its atoms from going back.", "The remaining notes are on the crystal's structure and ground state.", "The magnetic order is undecided, since the lowest states are too close to rank with confidence.", "The gap depends on the order: in r²SCAN+U and on the same k-points, another state, with opposed spins and no net moment, has a gap that is 0.18 eV wider."]}, "run_times": {"this_property": ["The learned potential PET-OMat, relaxations of a supercell with an antisite pair (96 atoms, 5 defect positions): 2.7 min on 16 vCPUs (AMD EPYC).", "r²SCAN+U relaxation in a fixed cell, 6 runs (96 atoms, 6 k-points, spin-polarised): from 4.0 min (14 steps) to 16 min (21 steps) on 16 vCPUs (Intel Xeon), summing to 50 min.", "r²SCAN+U single point, 5 runs (spin-polarised): from 18 s (24 atoms, 64 k-points) to 3.8 min (96 atoms, 16 k-points) on 16 vCPUs (Intel Xeon), summing to 11 min.", "r²SCAN+U single point (24 atoms, 24 k-points, spin-polarised): 86 s on 4 vCPUs (Intel Xeon).", "Together these used 17 vCPU-hours.", "Its runs, timed or not, include those on the perfect crystal."]}}